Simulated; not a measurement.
{"formula": "CaV2O6", "space_group": "C2/m", "property": "lattice thermal conductivity", "of": {"temperature_K": 600}, "method": {"name": "the phonons' Boltzmann equation with three-phonon, four-phonon and isotope scattering, and wave-like tunnelling between branches, on forces from r²SCAN", "program": "The DFT code, phono3py 4.13 and FourPhonon 1.3, with our own scripts for the force constants", "known_error": "In our tests near 300 K, some in PBEsol, crystals that were too anharmonic for this method or had imaginary modes came out at 0.3 to 4 times the measured value."}, "notes": ["The crystal is taken as perfectly ordered, and any mixing of its elements on one kind of site, as in a solid solution, would usually lower the conductivity, and greatly if their masses differ widely.", "An element's sites are numbered in the order in which the structure lists them.", "Wavevectors q are in the reciprocal axes of the conventional cell.", "The remaining notes are on the crystal's structure and ground state.", "A crystal with this formula and space group has been made, but this one began from another, predicted structure, and needn't have the same arrangement of atoms.", "In our tests on thirteen oxides of pentavalent V, the gap in r²SCAN was from 13% narrower than the measured one to 30% wider, and more often wider."], "caution": "Some of these results are doubtful; see the notes after them.", "values": {"conductivity_W_per_m_K": null}, "structure": {"cell": {"a": 10.111, "b": 3.636, "c": 7.131, "beta": 103.51}, "sites": [["Ca", "2a", 0, 0, 0], ["V", "4i", 0.2362, 0, 0.6712], ["O", "4i", 0.0901, 0, 0.7282], ["O", "4i", 0.246, 0, 0.3964], ["O", "4i", 0.36, 0, 0.874]], "relaxed_in": "r²SCAN", "starting_structure": "a calculated one from the Alexandria database"}, "ground_state": {"method": "r²SCAN", "program": "dft", "energy_above_hull_meV_per_atom": 0, "magnetic_order": "none"}, "notes_on_the_results": {"notes": ["The conductivity isn't settled, since at 600 K the calculated widths of its phonons are on average 8.7% of their frequencies, and we trust this perturbation theory only up to 8%. Without four-phonon scattering, whose calculated rates are unsure once they are so high, the mean width would be 5.3%. The fitted force constants give no imaginary phonon.", "The solution itself came to 2.28 W/(m K), as a mean over directions. That and the figures below may be far off, and count as no values. In our tests, crystals that were too anharmonic mostly came out at 0.4 to 0.9 times their measured conductivities, but CuI at 4 times. The force constants were fitted to the forces in 158 randomly displaced supercells, with Born charges found by perturbation theory with r²SCAN.", "By direction, the solution came to 1.28 W/(m K) along a, 3.68 along b and 1.96 along c, and its principal values are 1.18, 1.98 and 3.68. The lowest lies 7° from the normal to b and c.", "The heat capacity is 2.64 MJ/(m³ K). In displacements as large as classical thermal motion's, the cubic forces are 21% of the harmonic ones. The strongest bonds set that figure, which says little of a loosely held atom. Over all the modes, most of which carry little heat, the phonons' widths are on average 8.7% of their frequencies, and would be 5.3% without four-phonon scattering. Four-phonon collisions make 32% of the scattering of those that carry the heat.", "Half of the heat is carried by phonons below 104 cm⁻¹, and nine tenths below 632, in a spectrum that reaches 1047. Half is carried by free paths of over 1.6 nm, in modes that hold 3.8% of the heat capacity. Half is carried by phonons that are faster than 3.4 km/s, and half by those that live longer than 0.47 ps. These medians follow whichever modes still carry the heat, so more scattering can raise them. Those figures are of the mean over directions. In the worst one, half of the heat is carried by modes that hold 0.89% of the heat capacity, and the carriers' velocities have a median component that way of 1.9 km/s, and their lifetimes a median of 0.55 ps. In the best, those are 3.9%, 3.3 km/s and 0.36 ps.", "By frequency, in steps of 100 cm⁻¹ from zero, the shares of the heat are 49, 14, 12, 7, 1, 5, 5, 2 and 1%, with 4% above 900. By branch, counted from the lowest at each wavevector, the first 6 carry 14, 24, 12, 3, 3 and 3%, and the other 21 together 42%.", "These are the 8 modes with the largest shares of the heat on this mesh of 1,050 wavevectors, each with its number of equivalent wavevectors, its frequency, speed and lifetime, and their joint share: branch 2 at q = (1/5, 0, 0), ×2, 21 cm⁻¹, 4.1 km/s, 21 ps, 2.5%; branch 2 at q = (0, 0, 1/7), ×2, 31 cm⁻¹, 4.5 km/s, 13 ps, 1.9%; branch 2 at q = (1/5, 0, −1/7), ×2, 20 cm⁻¹, 3.2 km/s, 24 ps, 1.7%; branch 2 at q = (0, 1/15, 0), ×2, 29 cm⁻¹, 4.8 km/s, 12 ps, 1.7%; branch 2 at q = (1/5, 1/15, 0), ×4, 31 cm⁻¹, 4.5 km/s, 6.9 ps, 1.7%; branch 2 at q = (0, 1/15, 1/7), ×4, 34 cm⁻¹, 4.5 km/s, 5.7 ps, 1.4%; branch 3 at q = (0, 0, 1/7), ×2, 35 cm⁻¹, 5.4 km/s, 5.1 ps, 1.1%; branch 1 at q = (0, 1/15, 0), ×2, 13 cm⁻¹, 2.2 km/s, 34 ps, 1.1%. The modes nearest Γ also stand for the longer waves that the mesh misses, so their shares, and those of the lowest frequencies, depend on the mesh. The four-phonon rates are sampled at random, so the lifetime and share of a mode that is scattered mostly that way can be far off.", "It would be 52% higher without four-phonon scattering, the same with one isotope of each element, and the same by relaxation times, which treat every collision as resisting the flow. Tunnelling between modes gives 28% of it, or 0.65 W/(m K), which is left out of the shares of the heat above. Our own correction for the longest sound waves, which phono3py's mesh samples poorly, gives 6% of the conductivity. In grains of 100 nm, whose walls scatter every phonon, it is 2.13 W/(m K), or 93% as much. Of the heat in those grains, tunnelling aside, half is carried below 137 cm⁻¹ and nine tenths below 646, and the lowest three branches carry 45%. With the bulk crystal's tunnelling, the conductivity within such a grain is 1.21 W/(m K) along a, 3.51 along b and 1.76 along c. Tunnelling isn't calculated again for the mean values without four-phonon scattering, with one isotope of each element and in grains, but is held at 0.65 W/(m K).", "By the fitted force constants, the lowest optical mode at Γ is 112 cm⁻¹, moving the atoms mostly along a, with 64% of its kinetic energy on O (41% on O2 and 14% on O1) and 36% on V; and the lowest mode of the waves that double the cell, at q = (0, 0, 1/2), is 42 cm⁻¹, moving the atoms mostly along a, with 49% of its kinetic energy on O (19% on O3 and 18% on O1), 36% on V and 15% on Ca.", "At 600 K its phonons are strongly damped. Heat then also shifts their frequencies, which is left out, and can change the value by a third or more.", "A separate calculation of its harmonic spectrum, by frozen waves, found no imaginary mode at its own wavevectors.", "The remaining notes are on the crystal's structure and ground state.", "Only estimates put some other structures of this formula higher, so one may still be lower. They rest partly on stored DFT results in the DFT code's r²SCAN and the DFT code's r²SCAN+rVV10, shifted by a fit to the scale of the DFT code's r²SCAN, and partly on a structure that a learned potential relaxed, and DFT didn't."]}, "run_times": {"this_property": ["Drawing of randomly displaced supercells: 1 s on 4 vCPUs (Intel Xeon).", "r²SCAN single point, 160 runs: from 7 s (27 atoms, 2×2×2 k-mesh) to 31 s (45 atoms, 2×2×2 k-mesh) on 4 vCPUs (AMD EPYC), summing to 49 min.", "r²SCAN single point, 2 runs (45 atoms, 12 k-points): 10 to 15 s each on 16 vCPUs (AMD EPYC).", "r²SCAN DFPT permittivity and Born charges with their ground state (9 atoms, 100 k-points, further k-points of its own for the field's response): 11 s on 16 vCPUs (AMD EPYC).", "phono3py and FourPhonon, phonon Boltzmann transport with three-phonon scattering and randomly sampled four-phonon processes, after a fit of force constants to given forces (9 atoms, 1,050 three-phonon q-points): 4.6 min on 16 vCPUs (AMD EPYC).", "Together these used 4.6 vCPU-hours."]}}